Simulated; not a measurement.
{"series": "Core levels after adsorption of ammonia and the primary amines, RNH2, on bare RuAl(110)", "what_changes": "the group R", "about": "These values are gathered from the members' own records, and the series may have further members that aren't given here. A pair of members is compared in the methods that have both. The methods disagree on it if two put it in opposite orders, each by more than any stated margin, and it's otherwise too close to tell if one is within that margin. Signs are counted likewise. A percentage is null where the mean size is within the margin. Agreement between methods doesn't show that they're right.", "quantities": [{"quantity": "N 1s binding energy from the Fermi level, in eV", "methods_and_checks": ["Plane-wave PAW DFT in VASP 6.6.1, as the difference of total energies with and without a core hole, corrected on a surface for the hole's periodic images. Each functional takes the same structure, which r²SCAN+rVV10 in our DFT code relaxed, mostly from a learned potential's proposal. Each element's binding energies are tied to one measured line, so the functionals' agreement on their size shows little, and it's their changes between members that test them. The runs have a frozen core, and on our test molecules r²SCAN's 2p shifts of Al, Si, P and S were on average 6 to 7% larger than all-electron PySCF's, by up to 0.6 eV, and some metals' were off by as large a share or more. A small shift whose initial- and final-state parts nearly cancel can be off by a larger one. A member with unlike atoms of an element gives the sort that its note names. Unless the quantity names an element, that atom can be of another element from one member to the next, as the one that binds comes first. Outside metals each face has its own zero, its vacuum level, so a change of binding energy between faces includes that of their potentials, and spectra wouldn't show it as it stands. Members can differ in their site and coverage, and their own records have the known errors."], "members": [{"member": "NH3", "note": "1s of N in NH3, bonded to 3 H, and to Ru of the surface; its sort is unchecked against measurements", "r²SCAN": 400.24, "RPBE": 400.2, "PBEsol": 400.2}, {"member": "MeNH2", "note": "1s of N in MeNH2, bonded to 2 H and C, and to Ru of the surface; its sort is unchecked against measurements", "r²SCAN": 400.08, "RPBE": 400.09, "PBEsol": 400.11}, {"member": "EtNH2", "note": "1s of N in EtNH2, bonded to 2 H and C, and to Ru of the surface; its sort is unchecked against measurements", "r²SCAN": 399.99, "RPBE": 400.0, "PBEsol": 400.03}, {"member": "tBuNH2", "note": "1s of N in tBuNH2, bonded to 2 H and C, and to Ru of the surface; its sort is unchecked against measurements", "r²SCAN": 399.73, "RPBE": 399.76, "PBEsol": 399.78}, {"member": "aniline", "note": "1s of N in aniline, bonded to 2 H and C, and to Ru of the surface; its sort is unchecked against measurements", "r²SCAN": 400.44, "RPBE": 400.41, "PBEsol": 400.45}], "agreement": {"margin": 0.1, "all methods": {"on_each_member's_sign": {"agree": 5, "disagree": 0}, "on_each_pair's_order": {"agree": 8, "disagree": 0, "too_close_to_tell": 2}}, "RPBE against r²SCAN": {"on_each_member's_sign": {"agree": 5, "disagree": 0}, "on_each_pair's_order": {"agree": 9, "disagree": 0, "too_close_to_tell": 1}, "mean_difference": -0.004, "mean_absolute_difference_as_percent_of_the_mean_size": 0.0, "mean_absolute_difference_in_changes_between_members_as_percent_of_their_mean_size": 10.8}, "PBEsol against r²SCAN": {"on_each_member's_sign": {"agree": 5, "disagree": 0}, "on_each_pair's_order": {"agree": 8, "disagree": 0, "too_close_to_tell": 2}, "mean_difference": 0.018, "mean_absolute_difference_as_percent_of_the_mean_size": 0.0, "mean_absolute_difference_in_changes_between_members_as_percent_of_their_mean_size": 12.6}}}, {"quantity": "shift of the named atom's line from the free molecule's, in eV", "methods_and_checks": ["Plane-wave PAW DFT in VASP 6.6.1, as the difference of total energies with and without a core hole, corrected on a surface for the hole's periodic images. Each functional takes the same structure, which r²SCAN+rVV10 in our DFT code relaxed, mostly from a learned potential's proposal. Each element's binding energies are tied to one measured line, so the functionals' agreement on their size shows little, and it's their changes between members that test them. The runs have a frozen core, and on our test molecules r²SCAN's 2p shifts of Al, Si, P and S were on average 6 to 7% larger than all-electron PySCF's, by up to 0.6 eV, and some metals' were off by as large a share or more. A small shift whose initial- and final-state parts nearly cancel can be off by a larger one. A member with unlike atoms of an element gives the sort that its note names. Unless the quantity names an element, that atom can be of another element from one member to the next, as the one that binds comes first. Outside metals each face has its own zero, its vacuum level, so a change of binding energy between faces includes that of their potentials, and spectra wouldn't show it as it stands. Members can differ in their site and coverage, and their own records have the known errors."], "members": [{"member": "NH3", "note": "1s of N in NH3, bonded to 3 H, and to Ru of the surface; counted from free NH3's N bonded to 3 H; its sort is unchecked against measurements", "r²SCAN": -0.53, "RPBE": -0.74, "PBEsol": -0.52}, {"member": "MeNH2", "note": "1s of N in MeNH2, bonded to 2 H and C, and to Ru of the surface; counted from free MeNH2's N bonded to 2 H and C; its sort is unchecked against measurements", "r²SCAN": -0.27, "RPBE": -0.41, "PBEsol": -0.24}, {"member": "EtNH2", "note": "1s of N in EtNH2, bonded to 2 H and C, and to Ru of the surface; counted from free EtNH2's N bonded to 2 H and C; its sort is unchecked against measurements", "r²SCAN": -0.12, "RPBE": -0.25, "PBEsol": -0.08}, {"member": "tBuNH2", "note": "1s of N in tBuNH2, bonded to 2 H and C, and to Ru of the surface; counted from free tBuNH2's N bonded to 2 H and C; its sort is unchecked against measurements", "r²SCAN": -0.05, "RPBE": -0.15, "PBEsol": 0.0}, {"member": "aniline", "note": "1s of N in aniline, bonded to 2 H and C, and to Ru of the surface; counted from free aniline's N bonded to 2 H and C; its sort is unchecked against measurements", "r²SCAN": -0.1, "RPBE": -0.21, "PBEsol": -0.06}], "agreement": {"margin": 0.1, "all methods": {"on_each_member's_sign": {"agree": 2, "disagree": 0, "too_close_to_tell": 3}, "on_each_pair's_order": {"agree": 7, "disagree": 0, "too_close_to_tell": 3}}, "RPBE against r²SCAN": {"on_each_member's_sign": {"agree": 3, "disagree": 0, "too_close_to_tell": 2}, "on_each_pair's_order": {"agree": 7, "disagree": 0, "too_close_to_tell": 3}, "mean_difference": -0.138, "mean_absolute_difference_as_percent_of_the_mean_size": 64.5, "mean_absolute_difference_in_changes_between_members_as_percent_of_their_mean_size": 22.1}, "PBEsol against r²SCAN": {"on_each_member's_sign": {"agree": 2, "disagree": 0, "too_close_to_tell": 3}, "on_each_pair's_order": {"agree": 7, "disagree": 0, "too_close_to_tell": 3}, "mean_difference": 0.034, "mean_absolute_difference_as_percent_of_the_mean_size": 15.9, "mean_absolute_difference_in_changes_between_members_as_percent_of_their_mean_size": 8.0}}}, {"quantity": "shift from the substrate's own line, of a surface atom that the species has changed, in eV", "methods_and_checks": ["Plane-wave PAW DFT in VASP 6.6.1, as the difference of total energies with and without a core hole, corrected on a surface for the hole's periodic images. Each functional takes the same structure, which r²SCAN+rVV10 in our DFT code relaxed, mostly from a learned potential's proposal. Each element's binding energies are tied to one measured line, so the functionals' agreement on their size shows little, and it's their changes between members that test them. The runs have a frozen core, and on our test molecules r²SCAN's 2p shifts of Al, Si, P and S were on average 6 to 7% larger than all-electron PySCF's, by up to 0.6 eV, and some metals' were off by as large a share or more. A small shift whose initial- and final-state parts nearly cancel can be off by a larger one. A member with unlike atoms of an element gives the sort that its note names. Unless the quantity names an element, that atom can be of another element from one member to the next, as the one that binds comes first. Outside metals each face has its own zero, its vacuum level, so a change of binding energy between faces includes that of their potentials, and spectra wouldn't show it as it stands. Members can differ in their site and coverage, and their own records have the known errors."], "members": [{"member": "NH3", "note": "3d5/2 of surface Ru bonded to 6 Al and 4 Ru, and to N of the species; its sort is unchecked against measurements", "r²SCAN": 0.22, "RPBE": 0.2, "PBEsol": 0.21}, {"member": "MeNH2", "note": "3d5/2 of surface Ru bonded to 6 Al and 4 Ru, and to N of the species; its sort is unchecked against measurements", "r²SCAN": 0.24, "RPBE": 0.21, "PBEsol": 0.23}, {"member": "EtNH2", "note": "3d5/2 of surface Ru bonded to 6 Al and 4 Ru, and to N of the species; its sort is unchecked against measurements", "r²SCAN": 0.21, "RPBE": 0.18, "PBEsol": 0.2}, {"member": "tBuNH2", "note": "3d5/2 of surface Ru bonded to 6 Al and 4 Ru, and to N of the species; its sort is unchecked against measurements", "r²SCAN": 0.2, "RPBE": 0.17, "PBEsol": 0.19}, {"member": "aniline", "note": "3d5/2 of surface Ru bonded to 6 Al and 4 Ru, and to 2 C of the species; its sort is unchecked against measurements", "r²SCAN": 0.21, "RPBE": 0.21, "PBEsol": 0.21}], "agreement": {"margin": 0.1, "all methods": {"on_each_member's_sign": {"agree": 5, "disagree": 0}, "on_each_pair's_order": {"agree": 0, "disagree": 0, "too_close_to_tell": 10}}, "RPBE against r²SCAN": {"on_each_member's_sign": {"agree": 5, "disagree": 0}, "on_each_pair's_order": {"agree": 0, "disagree": 0, "too_close_to_tell": 10}, "mean_difference": -0.022, "mean_absolute_difference_as_percent_of_the_mean_size": 10.2, "mean_absolute_difference_in_changes_between_members_as_percent_of_their_mean_size": null}, "PBEsol against r²SCAN": {"on_each_member's_sign": {"agree": 5, "disagree": 0}, "on_each_pair's_order": {"agree": 0, "disagree": 0, "too_close_to_tell": 10}, "mean_difference": -0.008, "mean_absolute_difference_as_percent_of_the_mean_size": 3.7, "mean_absolute_difference_in_changes_between_members_as_percent_of_their_mean_size": null}}}, {"quantity": "C 1s binding energy from the Fermi level, in eV", "methods_and_checks": ["Plane-wave PAW DFT in VASP 6.6.1, as the difference of total energies with and without a core hole, corrected on a surface for the hole's periodic images. Each functional takes the same structure, which r²SCAN+rVV10 in our DFT code relaxed, mostly from a learned potential's proposal. Each element's binding energies are tied to one measured line, so the functionals' agreement on their size shows little, and it's their changes between members that test them. The runs have a frozen core, and on our test molecules r²SCAN's 2p shifts of Al, Si, P and S were on average 6 to 7% larger than all-electron PySCF's, by up to 0.6 eV, and some metals' were off by as large a share or more. A small shift whose initial- and final-state parts nearly cancel can be off by a larger one. A member with unlike atoms of an element gives the sort that its note names. Unless the quantity names an element, that atom can be of another element from one member to the next, as the one that binds comes first. Outside metals each face has its own zero, its vacuum level, so a change of binding energy between faces includes that of their potentials, and spectra wouldn't show it as it stands. Members can differ in their site and coverage, and their own records have the known errors."], "members": [{"member": "MeNH2", "note": "1s of C in MeNH2, bonded to 3 H and N; its sort is unchecked against measurements", "r²SCAN": 286.01, "RPBE": 285.98, "PBEsol": 285.91}, {"member": "EtNH2", "note": "1s of C in EtNH2, bonded to 2 H, N and C; its sort is unchecked against measurements", "r²SCAN": 286.28, "RPBE": 286.25, "PBEsol": 286.23}, {"member": "tBuNH2", "note": "1s of C in tBuNH2, bonded to N and 3 C; its own record has a doubt; its sort is unchecked against measurements. With a hole in every cell the work function is under 2 eV, so the species probably draws too many electrons.", "r²SCAN": 286.55, "RPBE": 286.55, "PBEsol": 286.6}, {"member": "aniline", "note": "1s of C in aniline, bonded to H and 2 C, and to Ru of the surface; its sort is unchecked against measurements", "r²SCAN": 284.24, "RPBE": 284.27, "PBEsol": 284.37}], "agreement": {"margin": 0.1, "all methods": {"on_each_member's_sign": {"agree": 4, "disagree": 0}, "on_each_pair's_order": {"agree": 6, "disagree": 0}}, "RPBE against r²SCAN": {"on_each_member's_sign": {"agree": 4, "disagree": 0}, "on_each_pair's_order": {"agree": 6, "disagree": 0}, "mean_difference": -0.0075, "mean_absolute_difference_as_percent_of_the_mean_size": 0.0, "mean_absolute_difference_in_changes_between_members_as_percent_of_their_mean_size": 2.9}, "PBEsol against r²SCAN": {"on_each_member's_sign": {"agree": 4, "disagree": 0}, "on_each_pair's_order": {"agree": 6, "disagree": 0}, "mean_difference": 0.0075, "mean_absolute_difference_as_percent_of_the_mean_size": 0.0, "mean_absolute_difference_in_changes_between_members_as_percent_of_their_mean_size": 11.0}}}]}